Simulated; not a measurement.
{"formula": "AgPF6", "space_group": "R-3", "property": "lattice thermal conductivity", "of": {"temperature_K": 300}, "method": {"name": "the phonons' Boltzmann equation with three-phonon, four-phonon and isotope scattering, and wave-like tunnelling between branches, on forces from r²SCAN", "program": "The DFT code, phono3py 4.13 and FourPhonon 1.3, with our own scripts for the force constants", "known_error": "In our tests near 300 K, some in PBEsol, crystals that were too anharmonic for this method or had imaginary modes came out at 0.3 to 4 times the measured value."}, "notes": ["The crystal is taken as perfectly ordered, and any mixing of its elements on one kind of site, as in a solid solution, would usually lower the conductivity, and greatly if their masses differ widely.", "Wavevectors q are in the reciprocal axes of the conventional cell.", "The remaining notes are on the crystal's structure and ground state.", "r²SCAN puts Cu's and Ag's filled d levels too high, so such a compound's gap is typically 1 to 2 eV too narrow, and can close."], "caution": "Some of these results are doubtful; see the notes after them.", "values": {"conductivity_W_per_m_K": null}, "structure": {"cell": {"a": 5.048, "c": 13.961}, "sites": [["Ag", "3a", 0, 0, 0], ["P", "3b", 0, 0, 0.5], ["F", "18f", 0.0516, 0.2838, 0.4332]], "relaxed_in": "r²SCAN", "starting_structure": "a calculated one from the Alexandria database"}, "ground_state": {"method": "r²SCAN", "program": "dft", "energy_above_hull_meV_per_atom": 0, "magnetic_order": "none"}, "notes_on_the_results": {"notes": ["The conductivity isn't settled, since at 300 K the calculated widths of its phonons are on average 46.6% of their frequencies, counting none as over 100%, and we trust this perturbation theory only up to 8%. Without four-phonon scattering, whose calculated rates are unsure once they are so high, the mean width would be 11.7%. The fitted force constants give no imaginary phonon.", "The solution itself came to 1.24 W/(m K), as a mean over directions. That and the figures below may be far off, and count as no values. In our tests, crystals that were too anharmonic mostly came out at 0.4 to 0.9 times their measured conductivities, but CuI at 4 times. The force constants were fitted to the forces in 170 randomly displaced supercells, with Born charges found by perturbation theory with r²SCAN.", "By direction, the solution came to 1.23 W/(m K) in the plane of a and b, and 1.24 along c.", "The heat capacity is 2.37 MJ/(m³ K). In displacements as large as classical thermal motion's, the cubic forces are 13% of the harmonic ones. The strongest bonds set that figure, which says little of a loosely held atom. Over all the modes, most of which carry little heat, the phonons' widths are on average 46.6% of their frequencies, and would be 11.7% without four-phonon scattering. Four-phonon collisions make 66% of the scattering of those that carry the heat.", "Half of the heat is carried by phonons below 23 cm⁻¹, and nine tenths below 465, in a spectrum that reaches 910 and whose widest gap runs from 141 to 303. Half is carried by free paths of over 1.0 nm, in modes that hold 0.49% of the heat capacity. Half is carried by phonons that are faster than 1.8 km/s, and half by those that live longer than 0.70 ps. These medians follow whichever modes still carry the heat, so more scattering can raise them.", "By frequency, in steps of 100 cm⁻¹ from zero, the shares of the heat are 81, 6, 0, 3, 1, 4, 0 and 1%, with 5% above 800. By branch, counted from the lowest at each wavevector, the first 6 carry 34, 25, 10, 4, 4 and 3%, and the other 18 together 21%.", "These are the 8 modes with the largest shares of the heat on this mesh of 1,089 wavevectors, each with its number of equivalent wavevectors, its frequency, speed and lifetime, and their joint share: branch 1 at q = (1/11, 0, 0), ×6, 7 cm⁻¹, 1.9 km/s, 7.8 ps, 13.8%; branch 2 at q = (1/11, 0, 0), ×6, 14 cm⁻¹, 2.5 km/s, 2.3 ps, 7.1%; branch 3 at q = (1/11, 0, 0), ×6, 19 cm⁻¹, 2.8 km/s, 0.95 ps, 3.9%; branch 1 at q = (1/11, 1/11, 0), ×6, 14 cm⁻¹, 2.1 km/s, 2.0 ps, 3.6%; branch 1 at q = (1/11, 0, 1/3), ×6, 12 cm⁻¹, 1.6 km/s, 2.5 ps, 3.4%; branch 2 at q = (1/11, 1/11, 0), ×6, 23 cm⁻¹, 2.5 km/s, 1.0 ps, 2.7%; branch 2 at q = (1/11, 0, 1/3), ×6, 20 cm⁻¹, 2.3 km/s, 0.78 ps, 2.1%; branch 1 at q = (1/11, 1/11, 1/3), ×6, 22 cm⁻¹, 1.9 km/s, 1.4 ps, 2.1%. The modes nearest Γ also stand for the longer waves that the mesh misses, so their shares, and those of the lowest frequencies, depend on the mesh. The four-phonon rates are sampled at random, so the lifetime and share of a mode that is scattered mostly that way can be far off.", "It would be 42% higher without four-phonon scattering, the same with one isotope of each element, and the same by relaxation times. Tunnelling between modes gives 94% of it, or 1.2 W/(m K), which is left out of the shares of the heat above. In grains of 100 nm, whose walls scatter every phonon, it is 1.23 W/(m K), or 99% as much. That includes 1.2 W/(m K) of tunnelling, which was calculated again with the walls' scattering added to the modes' widths. Of the heat in those grains, tunnelling aside, half is carried below 24 cm⁻¹ and nine tenths below 535, and the lowest three branches carry 67%. Tunnelling isn't calculated again for the mean values without four-phonon scattering and with one isotope of each element, but is held at 1.2 W/(m K).", "By the fitted force constants, the lowest optical mode at Γ is 77 cm⁻¹, with 100% of its kinetic energy on F; and the lowest mode of the waves that double the cell, at q = (0, 1/2, 1), is 22 cm⁻¹, moving the atoms mostly perpendicular to c, with 53% of its kinetic energy on Ag, 37% on F and 11% on P. Under 40 cm⁻¹ the fit can be off by tens of cm⁻¹, and can hide a weak instability. A mode can be low because its atoms are heavy, so these shares needn't show which atom is held most loosely.", "At 300 K its phonons are strongly damped. Heat then also shifts their frequencies, which is left out, and can change the value by a third or more. The widths and the four-phonon share may be too high, and the conductivity too low, since the crystal has stiff bonds, with phonons up to 910 cm⁻¹, and where such bonds swing, as in a molecular ion, this method can overstate four-phonon scattering.", "Its harmonic spectrum, by frozen waves, leaves it unsettled whether any mode is imaginary. The lowest came out at 6i cm⁻¹ at q = (1/2, −3/8, 1/8).", "The remaining notes are on the crystal's structure and ground state.", "Learned potentials relaxed some other structures of this formula and put them higher, and DFT didn't calculate them, so one may still be lower."]}, "run_times": {"this_property": ["Drawing of randomly displaced supercells: 1 s on 4 vCPUs (AMD EPYC).", "r²SCAN single point, 174 runs: from 7 s (24 atoms, 9 k-points) to 24 s (40 atoms, 12 k-points) on 4 vCPUs (AMD EPYC), summing to 38 min.", "r²SCAN DFPT permittivity and Born charges with their ground state (8 atoms, 98 k-points, further k-points of its own for the field's response): 7 s on 16 vCPUs (AMD EPYC).", "phono3py and FourPhonon, phonon Boltzmann transport with three-phonon scattering and randomly sampled four-phonon processes, after a fit of force constants to given forces (8 atoms, 1,089 three-phonon q-points): 3.3 min on 16 vCPUs (AMD EPYC).", "Together these used 3.4 vCPU-hours."]}}